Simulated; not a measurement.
{"series": "Capture at the levels of S_O–v_O in monoclinic HfO₂", "what_changes": "the charge", "about": "These values are gathered from the members' own records, and the series may have further members that aren't given here. A pair of members is compared in the methods that have both. The methods disagree on it if two put it in opposite orders, each by more than any stated margin, and it's otherwise too close to tell if one is within that margin. Signs are counted likewise. A percentage is null where the mean size is within the margin. Agreement between methods doesn't show that they're right.", "quantities": [{"quantity": "the level above the valence band, in eV", "methods_and_checks": ["DFT, in supercells of 120 to 224 sites, with the screened hybrid HSE06, r²SCAN with 1/ε∞ of exact exchange (DD-r²SCAN), the middle-range hybrid HISS and plain r²SCAN. Each has its own band edges and its own curves, along the line between the two charges' minima. A small v is a vacancy. HSE06's levels passed their lab check, missing 55 measured ones, mostly in Si, Ge and GaN, by 0.13 eV on average (10% of the gap), while HISS's and r²SCAN's failed it. HSE06's differences within a host missed by 0.14 eV, nearly their own mean size, its only three in oxides were about 0.4 eV too shallow, and no gate oxide or silicon nitride was checked."], "members": [{"member": "(+2/+1)", "note": "It lies on site 2 of O's 2 kinds (3 Hf at a mean 2.08 Å in the crystal) and site 2 of O's 2 kinds (3 Hf at a mean 2.08 Å in the crystal). Its own record has further notes. In S_O–v_O(+2), S has left its site. In S_O–v_O(+1), S has left its site.", "HSE06": 4.35, "DD-r²SCAN": 4.81, "HISS": 5.01, "r²SCAN": 3.55}, {"member": "(+1/0)", "note": "It lies on site 2 of O's 2 kinds (3 Hf at a mean 2.08 Å in the crystal) and site 2 of O's 2 kinds (3 Hf at a mean 2.08 Å in the crystal). Its own record has further notes.", "HSE06": 4.47, "DD-r²SCAN": 4.99, "HISS": 5.13, "r²SCAN": 3.72}, {"member": "(0/-1)", "note": "It lies on site 2 of O's 2 kinds (3 Hf at a mean 2.08 Å in the crystal) and site 2 of O's 2 kinds (3 Hf at a mean 2.08 Å in the crystal). -1 is never the stable charge. Its own record has further notes.", "HSE06": 5.34, "DD-r²SCAN": 5.83, "HISS": 6.06, "r²SCAN": 4.51}, {"member": "(-1/-2)", "note": "It lies on site 2 of O's 2 kinds (3 Hf at a mean 2.08 Å in the crystal) and site 2 of O's 2 kinds (3 Hf at a mean 2.08 Å in the crystal). -1 is never the stable charge. Its own record has further notes. In S_O–v_O(-1), S has left its site. In S_O–v_O(-2), S has left its site.", "HSE06": 5.37, "DD-r²SCAN": 5.92, "HISS": 6.15, "r²SCAN": 4.53}], "agreement": {"margin": 0.03, "all methods": {"on_each_member's_sign": {"agree": 4, "disagree": 0}, "on_each_pair's_order": {"agree": 5, "disagree": 0}}, "DD-r²SCAN against HSE06": {"on_each_member's_sign": {"agree": 4, "disagree": 0}, "on_each_pair's_order": {"agree": 5, "disagree": 0}, "mean_difference": 0.505, "mean_absolute_difference_as_percent_of_the_mean_size": 10.3, "mean_absolute_difference_in_changes_between_members_as_percent_of_their_mean_size": 7.6}, "HISS against HSE06": {"on_each_member's_sign": {"agree": 4, "disagree": 0}, "on_each_pair's_order": {"agree": 5, "disagree": 0}, "mean_difference": 0.705, "mean_absolute_difference_as_percent_of_the_mean_size": 14.4, "mean_absolute_difference_in_changes_between_members_as_percent_of_their_mean_size": 10.7}, "r²SCAN against HSE06": {"on_each_member's_sign": {"agree": 4, "disagree": 0}, "on_each_pair's_order": {"agree": 5, "disagree": 0}, "mean_difference": -0.805, "mean_absolute_difference_as_percent_of_the_mean_size": 16.5, "mean_absolute_difference_in_changes_between_members_as_percent_of_their_mean_size": 7.6}}}, {"quantity": "the mean of the two charges' relaxation energies, in eV", "methods_and_checks": ["DFT, in supercells of 120 to 224 sites, with the screened hybrid HSE06, r²SCAN with 1/ε∞ of exact exchange (DD-r²SCAN), the middle-range hybrid HISS and plain r²SCAN. Each has its own band edges and its own curves, along the line between the two charges' minima. A small v is a vacancy. These missed their lab check: 20 in HSE06, mostly in GaN, were too large by 0.17 eV on average (53% of their mean), as an offset and not a factor, though changes within a host were good to 28%."], "members": [{"member": "(+2/+1)", "note": "It lies on site 2 of O's 2 kinds (3 Hf at a mean 2.08 Å in the crystal) and site 2 of O's 2 kinds (3 Hf at a mean 2.08 Å in the crystal). Its own record has further notes. In S_O–v_O(+2), S has left its site. In S_O–v_O(+1), S has left its site.", "HSE06": 1.07, "DD-r²SCAN": 1.14, "HISS": 1.18, "r²SCAN": 0.99}, {"member": "(+1/0)", "note": "It lies on site 2 of O's 2 kinds (3 Hf at a mean 2.08 Å in the crystal) and site 2 of O's 2 kinds (3 Hf at a mean 2.08 Å in the crystal). Its own record has further notes.", "HSE06": 0.89, "DD-r²SCAN": 0.92, "HISS": 0.97, "r²SCAN": 0.81}, {"member": "(0/-1)", "note": "It lies on site 2 of O's 2 kinds (3 Hf at a mean 2.08 Å in the crystal) and site 2 of O's 2 kinds (3 Hf at a mean 2.08 Å in the crystal). -1 is never the stable charge. Its own record has further notes. HSE06's, DD-r²SCAN's and r²SCAN's rest on an extended curve.", "HSE06": 0.82, "DD-r²SCAN": 0.89, "HISS": 0.9, "r²SCAN": 0.74}, {"member": "(-1/-2)", "note": "It lies on site 2 of O's 2 kinds (3 Hf at a mean 2.08 Å in the crystal) and site 2 of O's 2 kinds (3 Hf at a mean 2.08 Å in the crystal). -1 is never the stable charge. Its own record has further notes. In S_O–v_O(-1), S has left its site. In S_O–v_O(-2), S has left its site.", "HSE06": 0.71, "DD-r²SCAN": 0.74, "HISS": 0.77, "r²SCAN": 0.62}], "agreement": {"margin": 0.03, "all methods": {"on_each_member's_sign": {"agree": 4, "disagree": 0}, "on_each_pair's_order": {"agree": 5, "disagree": 0}}, "DD-r²SCAN against HSE06": {"on_each_member's_sign": {"agree": 4, "disagree": 0}, "on_each_pair's_order": {"agree": 5, "disagree": 0}, "mean_difference": 0.05, "mean_absolute_difference_as_percent_of_the_mean_size": 5.7, "mean_absolute_difference_in_changes_between_members_as_percent_of_their_mean_size": 13.9}, "HISS against HSE06": {"on_each_member's_sign": {"agree": 4, "disagree": 0}, "on_each_pair's_order": {"agree": 6, "disagree": 0}, "mean_difference": 0.0825, "mean_absolute_difference_as_percent_of_the_mean_size": 9.5, "mean_absolute_difference_in_changes_between_members_as_percent_of_their_mean_size": 13.0}, "r²SCAN against HSE06": {"on_each_member's_sign": {"agree": 4, "disagree": 0}, "on_each_pair's_order": {"agree": 6, "disagree": 0}, "mean_difference": -0.0825, "mean_absolute_difference_as_percent_of_the_mean_size": 9.5, "mean_absolute_difference_in_changes_between_members_as_percent_of_their_mean_size": 2.6}}}, {"quantity": "the classical barrier to capturing an electron, in eV, where the level is in the gap and the curves give one under 2.5", "methods_and_checks": ["DFT, in supercells of 120 to 224 sites, with the screened hybrid HSE06, r²SCAN with 1/ε∞ of exact exchange (DD-r²SCAN), the middle-range hybrid HISS and plain r²SCAN. Each has its own band edges and its own curves, along the line between the two charges' minima. A small v is a vacancy. These missed their lab check: half of 16 in HSE06 were 0.12 to 2.3 eV where the measured activation energy is under 0.09, so a high one doesn't show that the real capture is slow."], "members": [{"member": "(+2/+1)", "note": "It lies on site 2 of O's 2 kinds (3 Hf at a mean 2.08 Å in the crystal) and site 2 of O's 2 kinds (3 Hf at a mean 2.08 Å in the crystal). Its own record has further notes. In S_O–v_O(+2), S has left its site. In S_O–v_O(+1), S has left its site. HSE06's, DD-r²SCAN's, HISS's and r²SCAN's rest on an extended curve.", "HSE06": 0.06, "HISS": 0.09, "r²SCAN": 0.01}, {"member": "(+1/0)", "note": "It lies on site 2 of O's 2 kinds (3 Hf at a mean 2.08 Å in the crystal) and site 2 of O's 2 kinds (3 Hf at a mean 2.08 Å in the crystal). Its own record has further notes.", "HSE06": 0.05, "HISS": 0.09, "r²SCAN": 0.0}, {"member": "(0/-1)", "note": "It lies on site 2 of O's 2 kinds (3 Hf at a mean 2.08 Å in the crystal) and site 2 of O's 2 kinds (3 Hf at a mean 2.08 Å in the crystal). -1 is never the stable charge. Its own record has further notes. DD-r²SCAN's and r²SCAN's rest on an extended curve.", "HSE06": 0.06, "DD-r²SCAN": 0.0, "HISS": 0.04}, {"member": "(-1/-2)", "note": "It lies on site 2 of O's 2 kinds (3 Hf at a mean 2.08 Å in the crystal) and site 2 of O's 2 kinds (3 Hf at a mean 2.08 Å in the crystal). -1 is never the stable charge. Its own record has further notes. In S_O–v_O(-1), S has left its site. In S_O–v_O(-2), S has left its site.", "HSE06": 0.04, "DD-r²SCAN": 0.0, "HISS": 0.03}]}, {"quantity": "the classical barrier to capturing a hole, in eV, where the level is in the gap and the curves give one under 2.5", "methods_and_checks": ["DFT, in supercells of 120 to 224 sites, with the screened hybrid HSE06, r²SCAN with 1/ε∞ of exact exchange (DD-r²SCAN), the middle-range hybrid HISS and plain r²SCAN. Each has its own band edges and its own curves, along the line between the two charges' minima. A small v is a vacancy. These missed their lab check: half of 16 in HSE06 were 0.12 to 2.3 eV where the measured activation energy is under 0.09, so a high one doesn't show that the real capture is slow."], "members": [{"member": "(+2/+1)", "note": "It lies on site 2 of O's 2 kinds (3 Hf at a mean 2.08 Å in the crystal) and site 2 of O's 2 kinds (3 Hf at a mean 2.08 Å in the crystal). Its own record has further notes. In S_O–v_O(+2), S has left its site. In S_O–v_O(+1), S has left its site."}, {"member": "(+1/0)", "note": "It lies on site 2 of O's 2 kinds (3 Hf at a mean 2.08 Å in the crystal) and site 2 of O's 2 kinds (3 Hf at a mean 2.08 Å in the crystal). Its own record has further notes. HSE06's is over 2.5."}, {"member": "(0/-1)", "note": "It lies on site 2 of O's 2 kinds (3 Hf at a mean 2.08 Å in the crystal) and site 2 of O's 2 kinds (3 Hf at a mean 2.08 Å in the crystal). -1 is never the stable charge. Its own record has further notes. HSE06's is over 2.5."}, {"member": "(-1/-2)", "note": "It lies on site 2 of O's 2 kinds (3 Hf at a mean 2.08 Å in the crystal) and site 2 of O's 2 kinds (3 Hf at a mean 2.08 Å in the crystal). -1 is never the stable charge. Its own record has further notes. In S_O–v_O(-1), S has left its site. In S_O–v_O(-2), S has left its site. HSE06's is over 2.5."}]}]}